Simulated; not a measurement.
{"formula": "ZrMnRu2", "space_group": "P4/mmm", "property": "orbital make-up of the electronic states", "method": {"name": "r²SCAN, with Löwdin's projections of the states", "program": "our DFT code", "known_error": "In our tests on 61 crystals, our DFT code and VASP agreed within 0.05 eV on a centre and 1 point on a share nine times in ten, but another choice of orbitals often changes a share by 10 to 60% of itself, and typically moves a centre by 0.1 eV, or by 0.3 for an early metal's d and 0.7 for a metal's p."}, "notes": ["Our DFT code projects the states on free atoms' orbitals, made orthogonal by Löwdin's method, and our own script averages over energy, so counts and shares are approximate.", "A shell's centre is the mean energy of the middle 80% of its filled states, over all its element's atoms, and its marks are the means around their 10% and 90% points. Its count includes its share of the bonds, so a formally empty shell has one too.", "Energies are from the Fermi level, and states are counted down to −12 eV, or −17 for Zr 4d. A shell may have gaps between its marks, so its centre is a mean and needn't be a level. Weight in a distant band can pull a mark far out, and the centre too.", "Densities of states are of both spins, and are converged to about 5%, except beside narrow peaks and in dips. Those at the Fermi level are averaged over about 0.1 eV, so beside a steep edge they take in its tail.", "The rest of the states lies in shells that aren't named, such as most elements' outer s, or in no orbital, as between the atoms. Most metals' empty p shells aren't projected on, so their neighbours' counts and shares take in part of that weight.", "The remaining notes are on the crystal's structure and ground state.", "r²SCAN can give a metal moments that are too large, or that the real one lacks, and can choose the wrong order."], "structure": {"cell": {"a": 4.392, "c": 3.204}, "sites": [["Zr", "1a", 0, 0, 0], ["Mn", "1c", 0.5, 0.5, 0], ["Ru", "2e", 0, 0.5, 0.5]], "relaxed_in": "r²SCAN", "starting_structure": "a calculated one from the Alexandria database"}, "values": {"filled_shells": {"Zr 4d": {"electrons_per_atom": 3.0, "centre_eV": -2.9, "lower_mark_eV": -4.5, "upper_mark_eV": -0.9}, "Mn 3d": {"electrons_per_atom": 5.4, "centre_eV": -2.87, "lower_mark_eV": -4.3, "upper_mark_eV": -1.0}, "Ru 4d": {"electrons_per_atom": 7.4, "centre_eV": -2.4, "lower_mark_eV": -4.2, "upper_mark_eV": -0.8}}, "states_at_the_fermi_level_per_eV_per_atom": 0.47, "mean_states_per_eV_per_atom_in_ranges_from_the_fermi_level": {"−1.5 to 0 eV": 1.05, "−0.3 to 0 eV": 0.5, "0 to 0.3 eV": 0.54, "0 to 1.5 eV": 0.49}, "shares_at_the_fermi_level_percent": {"Ru 4d": 54, "Mn 3d": 14, "Zr 4d": 12, "the rest": 20}, "states_at_the_fermi_level_per_eV_per_atom_of_its_element": {"Zr 4d": 0.23, "Mn 3d": 0.26, "Ru 4d": 0.51}}, "ground_state": {"method": "r²SCAN", "program": "our DFT code", "energy_above_hull_meV_per_atom": 14, "magnetic_order": "ferromagnetic"}, "notes_on_the_results": {"notes": ["Within 1.5 eV of the Fermi level the density of states, per eV and atom and averaged over about 0.1 eV, is highest (1.58) at −1.45 eV. Within 1.5 eV of the Fermi level it is lowest (0.28) at +1.05 eV."]}, "run_times": {"this_property": ["Our DFT code, r²SCAN single point with density of states (4 atoms, 704 k-points, 4,500-point k-mesh for the density of states, spin-polarised): 90 s on 4 vCPUs (Intel Xeon)."]}}